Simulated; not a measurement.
{"formula": "Y3Se2S", "space_group": "P-3m1", "property": "relaxed structure and formation energy", "method": {"name": "r²SCAN", "program": "dft", "known_error": "On compounds other than oxides and halides in our tests, it missed measured formation enthalpies by 0.06 eV per atom and volumes by 1.6% on average. Its competing phases and elements may have used any of our builds. Put on one zero, their energies agreed within 0.13 meV per atom in nine of ten, but about one magnetic run in fifty ended in another state."}, "notes": ["A learned potential took the relaxation's first steps, and DFT finished it. No distortion of lower symmetry was looked for, except any that an order of spins or orbitals brings, so the crystal may be unstable against one.", "The hull is built from a list of measured and predicted phases of these elements, in the same method. Most of those were relaxed by a learned potential and then loosely by DFT, which in a few left the potential's cell as it was.", "In our tests the cohesive energies of 22 transition metals missed by 0.4 eV per atom on average, and a compound carries its elements' errors in proportion.", "The states at the Fermi level are averaged over about 0.1 eV.", "A label such as Y1 counts that element's sites, in the structure's order.", "The formation energy is relative to hcp Y (ferromagnetic in r²SCAN, unlike the real metal; the moments lower that metal by about 40 meV per Y atom), trigonal Se and orthorhombic S₈."], "structure": {"cell": {"a": 4.008, "c": 9.893}, "sites": [["Y", "1a", 0, 0, 0], ["Y", "2d", "1/3", "2/3", 0.3479], ["Se", "2d", "1/3", "2/3", 0.8282], ["S", "1b", 0, 0, 0.5]], "relaxed_in": "r²SCAN", "before_relaxation": {"source": "a calculated one from the Open Quantum Materials Database", "space_group": "P-3m1", "cell": {"a": 4.024, "c": 9.898}, "sites": [["Y", "1a", 0, 0, 0], ["Y", "2d", "1/3", "2/3", 0.3482], ["Se", "2d", "1/3", "2/3", 0.828], ["S", "1b", 0, 0, 0.5]]}}, "values": {"formation_energy_eV_per_atom": -2.091, "energy_above_hull_meV_per_atom": 16, "cohesive_energy_eV_per_atom": 5.49, "band_gap_eV": 0.0, "states_at_fermi_level_per_eV_per_atom": 0.5, "unenhanced_sommerfeld_coefficient_mJ_per_K2_per_mol_of_atoms": 1.19, "density_g_per_cm3": 5.51, "volume_Å3_per_atom": 22.94, "magnetic_order": "none", "dimensions_of_bonding": 3, "is_polar": false, "nearest_neighbours_Å": {"Y–S": 2.76, "Y–Se": 2.87}, "neighbours": {"Y1": "6 Se at 2.87 Å [YSe₆ octahedron]", "Y2": "3 S at 2.76 Å and 3 Se at 2.90 Å [YS₃Se₃ octahedron]", "Se": "6 Y (3 at 2.87 and 3 at 2.90 Å)", "S": "6 Y at 2.76 Å"}, "shortest_distances_of_other_pairs_Å": {"Y–Y": 3.8}, "lowest_mixture_of_other_formulas": [{"formula": "Y6Se5S", "space_group": "C2/m", "share_of_atoms": 0.5, "formation_energy_eV_per_atom": -2.061, "structure_is_from": "Alexandria"}, {"formula": "Y2SeS", "space_group": "R-3m", "share_of_atoms": 0.5, "formation_energy_eV_per_atom": -2.153, "structure_is_from": "Alexandria"}], "energy_above_that_mixture_meV_per_atom": 16}, "notes_on_the_results": {"notes": ["Through its 6 Se, Y1 shares edges with 12 Y, and corners with 6 Y (Y–Se–Y 179°). Through its 3 Se and 3 S, Y2 shares edges with 12 Y, and corners with 6 Y (Y–S/Se–Y 179 to 180°).", "Another structure of this formula, one from Alexandria in space group Immm, lies 1 meV per atom below the crystal, which counts as a tie, and has nearly the same volume.", "No lower state came from starting with parallel spins."]}, "run_times": {"relaxation_and_ground_state": ["The learned potential PET-MAD, first guess at the structure, which DFT may not use (6 atoms): 12 s on 4 vCPUs (AMD EPYC).", "r²SCAN single point, 5 runs (6 atoms): from 6 s (243 k-points, light settings) to 11 s (735 k-points) on 4 vCPUs (AMD EPYC), summing to 43 s.", "r²SCAN relaxation (6 atoms, 243 k-points, 4 steps): 12 s on 4 vCPUs (AMD EPYC).", "r²SCAN relaxation (6 atoms, 735 k-points, 4 steps): 10 s on 16 vCPUs (AMD EPYC).", "r²SCAN single point with band energies (6 atoms, 400 k-points, bands at 206 k-points): 13 s on 4 vCPUs (AMD EPYC).", "Together these used 8.0 vCPU-minutes."]}}